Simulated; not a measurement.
{"formula": "ScNi9In2", "space_group": "R-3m", "property": "orbital make-up of the electronic states", "method": {"name": "r²SCAN, with Löwdin's projections of the states", "program": "our DFT code", "known_error": "In our tests on 61 crystals, our DFT code and VASP agreed within 0.05 eV on a centre and 1 point on a share nine times in ten, but another choice of orbitals often changes a share by 10 to 60% of itself, and typically moves a centre by 0.1 eV, or by 0.3 for an early metal's d and 0.7 for a metal's p."}, "notes": ["Our DFT code projects the states on free atoms' orbitals, made orthogonal by Löwdin's method, and our own script averages over energy, so counts and shares are approximate.", "A shell's centre is the mean energy of the middle 80% of its filled states, over all its element's atoms, and its marks are the means around their 10% and 90% points. Its count includes its share of the bonds, so a formally empty shell has one too.", "Energies are from the Fermi level, and states are counted down to −12 eV, or −17 for Sc 3d, In 5s and In 5p. A shell may have gaps between its marks, so its centre is a mean and needn't be a level. Weight in a distant band can pull a mark far out, and the centre too.", "Densities of states are of both spins, and are converged to about 5%, except beside narrow peaks and in dips. Those at the Fermi level are averaged over about 0.1 eV, so beside a steep edge they take in its tail.", "The rest of the states lies in shells that aren't named, such as most elements' outer s, or in no orbital, as between the atoms. Most metals' empty p shells aren't projected on, so their neighbours' counts and shares take in part of that weight.", "The d shell of Sc is wide enough to take in part of the neighbours' states, so its weight in the filled states and at the Fermi level can be too high.", "These states are calculated without spin–orbit coupling, which would split In 5p."], "caution": "The crystal's structure or ground state is in some doubt; see the notes after the results.", "structure": {"cell": {"a": 4.795, "c": 23.469}, "sites": [["Sc", "3a", 0, 0, 0], ["Ni", "3b", 0, 0, 0.5], ["Ni", "6c", 0, 0, 0.3339], ["Ni", "18h", 0.1654, 0.8346, 0.2507], ["In", "6c", 0, 0, 0.139]], "relaxed_in": "r²SCAN", "starting_structure": "a calculated one from the Alexandria database"}, "values": {"filled_shells": {"Sc 3d": {"electrons_per_atom": 1.9, "centre_eV": -2.48, "lower_mark_eV": -4.8, "upper_mark_eV": -0.5}, "Ni 3d": {"electrons_per_atom": 8.9, "centre_eV": -2.0, "lower_mark_eV": -3.7, "upper_mark_eV": -0.6}, "In 5s": {"electrons_per_atom": 1.2, "centre_eV": -6.62, "lower_mark_eV": -9.5, "upper_mark_eV": -1.8}, "In 5p": {"electrons_per_atom": 2.4, "centre_eV": -4.3, "lower_mark_eV": -7.7, "upper_mark_eV": -1.6}}, "states_at_the_fermi_level_per_eV_per_atom": 0.81, "mean_states_per_eV_per_atom_in_ranges_from_the_fermi_level": {"−1.5 to 0 eV": 1.86, "−0.3 to 0 eV": 0.86, "0 to 0.3 eV": 0.8, "0 to 1.5 eV": 0.61}, "shares_at_the_fermi_level_percent": {"Ni 3d": 77, "In 5p": 5, "Sc 3d": 4, "In 5s": 4, "the rest": 11}, "states_at_the_fermi_level_per_eV_per_atom_of_its_element": {"Sc 3d": 0.41, "Ni 3d": 0.83, "In 5s": 0.17, "In 5p": 0.22}}, "ground_state": {"method": "r²SCAN", "program": "our DFT code", "energy_above_hull_meV_per_atom": 68, "magnetic_order": "ferromagnetic", "kind_of_order_is_decided_in_this_method": false}, "notes_on_the_results": {"notes": ["Within 1.5 eV of the Fermi level the density of states, per eV and atom and averaged over about 0.1 eV, is highest (2.67) at −0.95 eV. Within 1.5 eV of the Fermi level it is lowest (0.42) at the upper end of that range.", "The remaining notes are on the crystal's structure and ground state.", "The magnetic order is undecided, since the lowest states are too close to rank with confidence. DFT often gives a metal weak moments that the real one lacks, so this one's may not be real."]}, "run_times": {"this_property": ["Our DFT code, r²SCAN single point with density of states (12 atoms, 9×9×9 k-mesh, 16×16×16 k-mesh for the density of states, spin-polarised): 3.3 min on 16 vCPUs (Intel Xeon)."]}}